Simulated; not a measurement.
{"material": "amorphous Si₀.₈Al₀.₂O₀.₇₆N₀.₇₆ on 4H-SiC", "family": "amorphous insulators on GaN and silicon carbide", "design": {"channel": "4H-SiC", "host": "Si", "guest": "Al", "share": 0.2, "nitrogen": 0.5}, "what": "band alignment of amorphous Si₀.₈Al₀.₂O₀.₇₆N₀.₇₆ on 4H-SiC(0001)", "method": "The line-up is the mean of 10 stacks in r²SCAN, and the insulator's edges are the median of 5 vibrating cells in dielectric-dependent PBE0. All were quenched with the learned potential PET-MAD. The channel's edges are HSE06's, with spin–orbit coupling. The code is our DFT code, but for the channel's lattice and spin–orbit shift and the permittivity, which are VASP's. The interfaces are abrupt, with no interlayer. A stack has a gap if r²SCAN gives it over 0.3 eV at its one k-point. The others are averaged in, and the barriers are unsound if they are the majority. The optical permittivity is from r²SCAN in VASP.", "check_against_measurements": {"summary": "Barriers for holes were compared with 18 photoemission values from three groups, mostly of simple oxides on GaN. A change of insulator within one group's values was 0.63 eV off, against 1.03 eV for predicting no change, but among the metal oxides alone it was hardly better than predicting no change. Barriers for electrons failed the same check (1.6 eV off, no better than no change), and oxynitrides, the interface's own dipole and the other properties are unchecked.", "properties": {"barrier for holes": {"bar": "missed, with an error in a change of 0.63 eV, where 0.5 was allowed and predicting no change gives 1.03", "least_change_taken_as_resolved": "0.65 eV"}}, "failed": {"barrier for electrons": "an error in a change of 1.63 eV, against a bar of 0.50 and 1.60 for predicting no change"}}, "known_limit": "Against 12 measured cases on GaN and SiC, ten of this method's conduction edges were within about 0.8 eV, as often high as low. MgO's was about 3 eV too low, and that of an oxide of Al and Ti 1.5 eV too high. So a change in the barrier for electrons between insulators was no better than predicting none.", "caveats": ["By our own rule, a cell is partly crystallised if its cations' strongest Bragg peak is over half a perfect crystal's. Glassy ones have 0.15 to 0.4 of it, and some lie between.", "The hybrid's gaps of these glasses can miss those of real films by about 2 eV either way. Silica's is 9.9 eV against a measured 8.9 (Afanas'ev and Stesmans, 2000), and MgO's barriers on GaN are 2.3 eV for holes and 0.1 for electrons, against a measured 1.2 and 2.8 (Supardan and colleagues, 2019)."], "against_photoemission": "This very pair wasn't compared. In the check's SiO₂ on 4H-SiC, the insulator's conduction edge over the channel's valence edge is 0.13 eV above one group's measured value, and the barrier for holes is 0.88 eV above one group's measured value. Nitrogen moves the valence edge, and this design may miss by another amount.", "percent_of_stacks_with_a_gap": 80.0, "channel_gap_ev": 3.137, "values": {"electron_barrier_ev": 1.937, "hole_barrier_ev": 1.038, "insulator_gap_ev": 6.112, "density_g_cm3": 2.576, "optical_permittivity": 2.961}, "standard_errors_of_sampling": {"electron_barrier_ev": 0.332, "hole_barrier_ev": 0.268, "insulator_gap_ev": 0.308, "density_g_cm3": 0.047, "optical_permittivity": 0.045}, "partly_crystallised_but_counted_with_the_rest": {"stacks": "0 of 10", "cells_of_the_glass": "0 of 5"}, "definitions": "The barrier for holes is the channel's valence edge less the insulator's, and that for electrons is the insulator's conduction edge less the channel's. By our own rule, the glass's valence edge passes over one filled level for every 20 anions, which in oxides usually puts it 0.2 to 0.7 eV under the highest, and with nitrogen can put it further. Its conduction edge passes over up to as many empty levels that are spread over fewer than ten atoms.", "run_times": ["r²SCAN and HSE06 on the channel's crystal in our DFT code (8 atoms): 8 s on 16 vCPUs (Intel Xeon).", "melt, quench and vibrations of the glass with PET-MAD, 6 runs (126 atoms): 1,090 to 1,171 s each on 4 vCPUs (Intel Xeon).", "r²SCAN relaxation of the glass in our DFT code, 5 runs (126 atoms): 115 to 308 s each on 16 vCPUs (AMD EPYC, Intel Xeon).", "levels of the glass in our DFT code, once with HSE06 and twice with dielectric-dependent PBE0, 5 runs (126 atoms): 149 to 231 s each on 16 vCPUs (AMD EPYC).", "r²SCAN relaxation of the glass in our DFT code, with no result: 765 s on 16 vCPUs (Intel Xeon).", "melt and quench of the insulator on the channel with PET-MAD, 10 runs (301 atoms): 784 to 2,051 s each on 16 vCPUs (AMD EPYC, Intel Xeon).", "r²SCAN relaxation of the stack in our DFT code, 10 runs (397 atoms): 157 to 640 s each on 16 vCPUs (AMD EPYC, Intel Xeon)."]}